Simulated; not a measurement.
{"step": "CCHC(CC)CHCHCC* → CCHCCHCHCC* + C2*", "face": "Ru(0001)", "about": "Part of a network of reactions for the thermal atomic layer deposition of Ru on itself. The slab was cut from the crystal at rev-vdW-DF2's lattice (a = 2.711, c = 4.276 Å), and is 6.4 Å thick, with its lowest 50% of atoms held. In rev-vdW-DF2's tests of this slab with Cl, CO and an adatom, a finer k-mesh than the energies' moved an energy of adsorption by up to 0.01 eV (0.5%), a wider cell (where the site was the same) by 0.01 eV (0.6%), and more held layers by 0.07 eV (3.3%), where the percentages are of those energies' mean size.", "method": "Plane-wave PAW DFT in our DFT code. rev-vdW-DF2 made the structures and vibrations, from starts that learned potentials proposed, and r²SCAN+rVV10, optB88-vdW and RPBE are single points on those structures. optB88-vdW is close kin to rev-vdW-DF2, so their agreement shows little, and RPBE has no dispersion, so it binds large fragments too weakly. A star marks what is adsorbed. Each fragment is alone in its cell on a clean face, where a film that grows is crowded and rough. Energies are electronic, with no zero-point energy unless they say so. The slab is Ru64, with its lowest 32 atoms held, in a cell of 1.02 nm² by 25 Å, with a dipole correction. Its k-mesh is 2×2 shifted for structures and 3×3 shifted for energies, which are extrapolated from a Gaussian smearing of 0.2 eV. Each energy had a search for lower electronic states. rev-vdW-DF2's also tested for a magnet, and the other methods have spin only where it found one. Wavenumbers are with the slab held still, so by the reduced mass the stretch of a bond to one of its atoms is too low, by up to about half where that atom is much the lighter. Reactants and products are each at their lowest found, and apart, from runs that aren't among those timed here. Atoms count as bonded within 1.22 times the sum of their covalent radii plus 0.1 Å, and hollows of different stacking aren't told apart.", "search": "The learned potential PET-MAD began 18 scans and 40 guesses with the bonds half made, and refined the lowest, which it also tried at 24 other places. Another learned potential climbed from 32 copies of the lowest tops. DFT tried 1 of the lowest paths, and a lower one may exist. Moves between sites and conformers are taken to be faster than the step. One calculator jumped between all these structures, which is the likely cause of any warning on its trajectory's energy.", "known_errors": ["Against 15 barriers of small molecules on Ru, Rh, Ir and NiAl, derived from measurements (three are those of functionals that match molecular beams, one of them RPBE), the mean absolute error was 0.41 eV (46% of the mean size) in rev-vdW-DF2, 0.50 (55%) in r²SCAN+rVV10, 0.35 (39%) in optB88-vdW and 0.16 (18%) in RPBE. On average rev-vdW-DF2 put the 7 from the gas 0.56 eV (77%) too low, the 5 splittings on the surface 0.29 eV (31%) too low and the 3 recombinations 0.28 eV (22%) too high. In rev-vdW-DF2, 29 differences between them of over 0.2 eV (0.87 on average) were 58% off, and 86% had the right sign. So rev-vdW-DF2 missed our pass mark (0.2 eV and 25%, with differences under 50% off and 85% right in sign). RPBE met it. Trends between faces are barely tested. No measured case had a halogen, a precursor or a large ligand, or was on Mo or a silicide.", "A random 162 steps were searched again on PET-MAD alone, about three times as hard and from another seed. In rev-vdW-DF2 its top was over 0.1 eV lower (about 14% of a typical barrier) in 24, and that much higher in 11. Only 10 of the lower ones were converged saddles that lead to the products, and those were at most 0.5 eV lower.", "As a test of the program alone, VASP made r²SCAN+rVV10 single points on the same structures for 1099 steps of smaller fragments without spin. Its barriers differed from our DFT code's by a mean 0.004 eV (0.6% of their mean size), and by at most 0.03."], "outcome": "The top is a saddle that was converged on DFT's forces, with a negative curvature along its mode. DFT relaxations from its two sides gave the structures before and after it. Those could stop at 0.05 eV/Å, so either may be a shelf and no true minimum.", "top_above_the_reactants_eV": {"rev-vdW-DF2": 1.31, "r²SCAN+rVV10": 1.43, "optB88-vdW": 1.23, "RPBE": 1.04, "range": "0.39 eV, 31% of their mean size (0.20 eV without RPBE)"}, "reaction_energy_eV": {"rev-vdW-DF2": 0.14, "r²SCAN+rVV10": 0.03, "optB88-vdW": 0.16, "RPBE": 0.06, "range": "0.13 eV, of values near zero (0.13 eV without RPBE)", "signs": "too near zero to tell"}, "rates": {"about": "By transition-state theory, at kT/h over the highest in free energy of the top and the two sides, with no tunnelling, diffusion or count of equivalent paths. Where two fragments meet, a constant is per site, and is to be multiplied by both coverages. The adsorbate's atoms vibrate harmonically on a rigid slab, with imaginary modes and those under 50 cm⁻¹ raised to that, which understates the entropy of what is loosely bound.", "°C": [200, 300, 400], "forward": {"rev-vdW-DF2_zero_point_change_to_the_top_eV": -0.07, "rev-vdW-DF2_prefactor_over_the_top_at_300_°C_per_s": "1.2e+13", "log10_rate_constant_per_s": {"rev-vdW-DF2": [-0.2, 2.2, 3.8], "r²SCAN+rVV10": [-1.4, 1.2, 3.0], "optB88-vdW": [0.6, 2.9, 4.4], "RPBE": [2.7, 4.6, 5.9], "range": [4.1, 3.4, 2.9], "range_without_RPBE": [2.0, 1.7, 1.4]}}, "backward": {"rev-vdW-DF2_zero_point_change_to_the_top_eV": -0.01, "rev-vdW-DF2_prefactor_over_the_top_at_300_°C_per_s": "9.5e+12", "log10_rate_constant_per_s": {"rev-vdW-DF2": [0.6, 2.8, 4.3], "r²SCAN+rVV10": [-1.7, 0.9, 2.7], "optB88-vdW": [1.6, 3.6, 5.1], "RPBE": [2.7, 4.5, 5.8], "range": [4.4, 3.6, 3.1], "range_without_RPBE": [3.3, 2.7, 2.4]}}}, "in_rev-vdW-DF2": {"apart": {"CCHC(CC)CHCHCC*": "C to 3 Ru (×5); C to 1 Ru (×4)", "C2*": "C to 3 Ru (×2)", "CCHCCHCHCC*": "C to 3 Ru (×3); C to 1 Ru (×3); C to 2 Ru"}, "along_the_path": {"before": {"eV_against_the_top_on_the_structures_mesh": -1.03, "parting_C7–C8_Å": 1.46, "bonded": "C to 3 Ru (×5); C to 1 Ru (×2)"}, "top": {"eV_against_the_top_on_the_structures_mesh": 0.0, "parting_C7–C8_Å": 2.1, "bonded": "C to 3 Ru (×5); C to 1 Ru (×2)"}, "after": {"eV_against_the_top_on_the_structures_mesh": -0.64, "parting_C7–C8_Å": 2.85, "bonded": "C to 3 Ru (×5); C to 2 Ru; C to 1 Ru (×3)"}}, "at_the_top": {"bonds_to_the_slab_Å": {"C1–Ru(s)": [1.98, 2.04, 2.08], "C2–Ru(s)": [2.17, 2.26, 2.45], "C7–Ru(s)": [2.09], "C8–Ru(s)": [2.04, 2.09, 2.14], "C9–Ru(s)": [2.02, 2.13, 2.14], "C10–Ru(s)": [2.33], "C12–Ru(s)": [2.0, 2.01, 2.09]}, "own_bonds_Å": {"C1–C2": 1.42, "C2–C3": 1.43, "C3–C5": 1.38, "C5–C7": 1.42, "C8–C9": 1.37, "C7–C10": 1.44, "C10–C12": 1.42}, "bader_charge_e": -2.13, "bader_charges_e": {"C1": -0.53, "C2": -0.28, "C3": 0.03, "C5": 0.01, "C7": -0.13, "C8": -0.41, "C9": -0.43, "C10": -0.07, "C12": -0.47}, "work_function_eV": {"clean": 5.3, "with_it": 4.68}, "d_band_centre_of_the_bonded_atoms_when_clean_eV": -1.46, "largest_move_of_a_slab_atom_Å": 0.42, "wavenumbers_cm-1": "279i 125 227 253 279 319 338 360 376 382 387 423 428 462 469 498 525 554 616 721 760 816 899 928 1046 1120 1142 1199 1244 1269 1303 1414 1456 3010 3052 3070", "structure_Å": "C1 0.00 0.00 1.25; C2 0.23 -1.30 1.77; C3 0.49 -1.75 3.10; H4 0.57 -1.02 3.90; C5 0.62 -3.10 3.34; H6 0.88 -3.48 4.33; C7 0.39 -4.01 2.27; C8 -1.54 -3.95 1.44; C9 -2.70 -4.68 1.39; C10 0.70 -5.42 2.28; H11 1.33 -5.81 3.08; C12 0.03 -6.29 1.38; Ru(s) 1.45 -0.85 0.03; Ru(s) 0.01 1.62 0.11; Ru(s) -1.44 -0.78 0.04; Ru(s) 0.00 -3.10 0.42; Ru(s) -1.28 -5.56 0.05; Ru(s) -2.75 -3.04 0.01; Ru(s) -4.07 -5.49 0.13; Ru(s) 1.43 -5.46 0.06; Ru(s) -0.02 -7.83 0.09"}}, "run_times": ["a search for a fragment's poses with the learned potential PET-MAD (76 atoms): 431 s on 16 vCPUs (AMD EPYC).", "a search for a step's saddles with the learned potential PET-MAD (76 atoms): 618 s on 16 vCPUs (AMD EPYC).", "rev-vdW-DF2 search for a saddle and its ends in our DFT code, with the learned potential PET-MAD choosing the steps (76 atoms): 348 s on 16 vCPUs (AMD EPYC).", "rev-vdW-DF2 relaxation of a slab in our DFT code (64 atoms): 29 s on 16 vCPUs (AMD EPYC).", "rev-vdW-DF2 single point on a slab in our DFT code, with a search for lower electronic states, 3 runs (64 to 76 atoms): 18 to 319 s each on 16 vCPUs (AMD EPYC).", "r²SCAN+rVV10 single point on a slab in our DFT code, with a search for lower electronic states, 2 runs (64 to 76 atoms): 115 to 184 s each on 16 vCPUs (AMD EPYC).", "optB88-vdW single point on a slab in our DFT code, with a search for lower electronic states, 2 runs (64 to 76 atoms): 35 to 65 s each on 16 vCPUs (AMD EPYC).", "RPBE single point on a slab in our DFT code, with a search for lower electronic states, 2 runs (64 to 76 atoms): 31 to 48 s each on 16 vCPUs (AMD EPYC).", "searches for saddles and their ends with a learned potential, and not DFT (76 atoms): 20 s on one shared H100.", "rev-vdW-DF2 force constants of an adsorbate by finite differences in our DFT code, 2 runs (76 atoms): 438 to 542 s each on 16 vCPUs (AMD EPYC)."]}